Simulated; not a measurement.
{"formula": "Na14Mn2O9", "space_group": "P-3", "property": "surface energy and band edges", "of": {"face": "(2 -1 -1 1)", "termination": "Na, with Na at 0.12 Å and Na3Mn at 0.29 Å beneath it as cut"}, "method": {"name": "r²SCAN+U (U = 1.7 eV on Mn) on a slab, with HSE06 for the band edges that are marked so", "program": "dft", "known_error": "Magnets with a gap are untested, and on ten faces of other crystals ionisation energies were on average 0.8 eV too low in r²SCAN and 0.4 eV off in HSE06, and up to 1.7 and 1.1 too low. No slab in those tests had a U."}, "notes": ["The slab was started in the crystal's magnetic order, and no other was tried at the face.", "The band edges are the crystal's own, and leave out the face's states in the gap.", "The moments are sizes, for each element's outermost atoms, however deep those lie. Each is within a sphere whose radius is about 0.4 of its atom's shortest bond, so a change in that bond at the face changes the value by that alone.", "The cut breaks 12.4 Na–O (2.30 to 2.44 Å) and 1.8 Mn–O (2.08 Å) bonds per nm², for the two new faces together.", "With a U, the d or f electrons at a face may have several states, and no other was sought.", "The slab is bare and stoichiometric. A learned potential (PET-OMat) chose its cut and starting positions, from which r²SCAN+U relaxed it, with its middle held. A reconstruction may have been missed.", "The remaining notes are on the crystal's structure and ground state.", "In our tests on oxides of divalent Mn or Ni, the gap in r²SCAN with a U was mostly too narrow, by up to 1.8 eV.", "r²SCAN+U can choose the wrong magnetic order, or give one to a crystal that really has none."], "caution": "Some of these results are doubtful; see the notes after them.", "structure": {"cell": {"a": 6.625, "c": 9.287}, "sites": [["Na", "2c", 0, 0, 0.2522], ["Na", "6g", 0.0398, 0.36, 0.0912], ["Na", "6g", 0.0663, 0.6901, 0.4088], ["Mn", "2d", "1/3", "2/3", 0.7379], ["O", "1a", 0, 0, 0], ["O", "2d", "1/3", "2/3", 0.9615], ["O", "6g", 0.0525, 0.6953, 0.6625]], "relaxed_in": "r²SCAN+U (U = 1.7 eV on Mn)", "starting_structure": "a measured one from the Crystallography Open Database", "slab": {"atoms": 150, "thickness_A": 18.7, "surface_cell": {"a": 11.41, "b": 11.41, "gamma": 60.4}}}, "values": {"surface_energy_J_per_m2": 0.49, "ionisation_energy_eV": 2.29, "electron_affinity_eV": 1.14, "ionisation_energy_hse06_eV": 2.7, "electron_affinity_hse06_eV": 0.74, "gap_at_face_eV": 0.97, "empty_surface_states_below_conduction_bottom_eV": 0.19, "tensile_surface_stress_averaged_over_directions_N_per_m": 0.9, "outer_atoms_move_out_from_slab_middle_A": {"Na": -0.03}, "moment_within_spheres_of_topmost_atoms_μB": {"Mn": 3.86}, "their_moment_within_spheres_in_the_crystal_μB": {"Mn": 4.01}}, "ground_state": {"method": "r²SCAN+U", "program": "dft", "energy_above_hull_meV_per_atom": 0, "magnetic_order": "ferromagnetic"}, "notes_on_the_results": {"notes": ["The lowest of the face's empty states lies only 1.32 eV under the vacuum level, and so may reach well outside the face."]}, "run_times": {"this_property": ["The learned potential PET-OMat, first guess at the structure, which DFT may not use (25 atoms): 12 s on 4 vCPUs (AMD EPYC).", "The learned potential PET-OMat, screening and relaxations of candidate slabs, 5 runs: from 8 s (at most 96 atoms) to 23 min (at most 200 atoms, 8 faces) on 16 vCPUs, summing to 32 min.", "r²SCAN+U relaxation in a fixed cell, 8 runs (spin-polarised, cell with vacuum): from 17 s (50 atoms, 9 k-points, 4 steps) to 2.6 min (150 atoms, 4 k-points, 3 steps) on 16 vCPUs (AMD EPYC), summing to 10 min.", "r²SCAN+U single point, 17 runs (spin-polarised): from 15 s (25 atoms, 100 k-points) to 3.1 min (100 atoms, 9 k-points, cell with vacuum) on 16 vCPUs (AMD EPYC), summing to 19 min.", "r²SCAN+U single point with band energies, 4 runs (spin-polarised, cell with vacuum): from 46 s (75 atoms, 25 k-points, bands at 8 k-points) to 6.5 min (150 atoms, 9 k-points, bands at 14 k-points) on 16 vCPUs (AMD EPYC), summing to 14 min.", "r²SCAN+U single point with band energies (25 atoms, 24 k-points, bands at 1 k-point, spin-polarised): 16 s on 4 vCPUs (AMD EPYC).", "HSE06 single point with band energies (25 atoms, 24 k-points, bands at 1 k-point, spin-polarised): 69 s on 16 vCPUs (AMD EPYC).", "HSE06 single point, 4 runs (spin-polarised, cell with vacuum): from 3.0 min (50 atoms, 9 k-points) to 10 min (100 atoms, 4 k-points) on 16 vCPUs (AMD EPYC), summing to 20 min.", "Together these used 26 vCPU-hours.", "These runs were for 4 cuts of its faces together."]}}